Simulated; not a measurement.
{"material": "amorphous Ni₇₀B₃₀", "nominal_atomic_percent": {"B": 30.0, "Ni": 70.0}, "how_its_cells_were_made": "The learned potential PET-MAD-S 1.6 cooled 6 melts of about 100 atoms (starting temperature 2300 to 2500 K) at 62 to 69 K/ps, with its pressure corrected to DFT's, to 45% of their starting temperature, and then to 300 K in a few ps. VASP, in r²SCAN at one k-point, without spin, then relaxed each glass's atoms and volume at 0 K. So fast a quench leaves more disorder than a real glass has, and the composition may really crystallise or unmix.", "cell": "Number 5 of 6. One cell's values scatter about the glass's.", "atoms_in_the_cell": {"B": 30, "Ni": 70}, "structure": {"method": "A learned potential's quench, relaxed in r²SCAN by VASP.", "cubic_cell_side_angstrom": 9.7, "positions_angstrom": {"B": [[8.1, 8.27, 7.04], [8.05, 2.07, 2.99], [0.77, 7.41, 0.31], [1.12, 5.13, 8.55], [5.99, 1.7, 0.94], [0.22, 1.59, 0.53], [6.37, 1.29, 5.13], [3.48, 2.91, 0.26], [7.22, 5.36, 1.01], [0.74, 0.81, 4.55], [9.55, 1.74, 7.0], [4.24, 8.31, 1.46], [5.19, 0.12, 7.96], [1.25, 2.61, 1.97], [8.68, 7.02, 3.73], [1.53, 4.08, 5.39], [7.74, 8.98, 0.46], [5.35, 6.96, 8.3], [1.51, 7.5, 5.39], [4.53, 4.15, 3.0], [3.54, 1.49, 5.49], [1.84, 8.79, 8.96], [4.21, 6.06, 9.3], [7.04, 3.44, 8.06], [8.25, 6.49, 7.97], [5.49, 7.55, 5.14], [1.83, 9.51, 2.97], [1.8, 5.73, 2.69], [8.56, 3.82, 3.49], [5.2, 5.79, 2.51]], "Ni": [[0.23, 9.53, 6.35], [2.27, 6.78, 8.91], [6.59, 4.2, 2.62], [8.34, 0.79, 4.57], [0.18, 0.97, 2.62], [4.9, 4.55, 0.89], [6.01, 4.12, 6.39], [3.37, 3.63, 6.18], [8.51, 0.18, 8.26], [8.88, 5.39, 2.3], [4.03, 8.41, 9.16], [7.66, 2.16, 6.67], [5.15, 1.8, 6.66], [8.93, 4.85, 9.3], [6.76, 9.62, 6.54], [8.06, 8.83, 2.47], [3.83, 0.07, 2.72], [6.68, 6.68, 6.6], [7.02, 6.67, 2.65], [4.74, 2.69, 4.38], [1.12, 0.91, 8.45], [3.33, 0.38, 7.22], [7.33, 8.14, 4.7], [0.88, 3.63, 7.34], [7.1, 3.01, 4.56], [0.71, 6.01, 4.35], [9.18, 6.98, 6.07], [0.04, 9.26, 0.57], [4.98, 7.67, 3.22], [4.51, 2.32, 2.0], [1.62, 1.85, 5.98], [4.79, 8.18, 6.89], [5.89, 9.39, 1.15], [1.26, 3.22, 0.03], [7.92, 1.18, 1.07], [2.23, 8.12, 7.05], [3.56, 6.98, 5.33], [3.42, 6.36, 1.58], [2.35, 1.84, 3.61], [6.97, 3.39, 0.36], [0.23, 8.58, 4.19], [1.81, 5.72, 6.61], [2.45, 9.44, 4.99], [5.39, 5.51, 4.5], [0.92, 3.9, 3.39], [2.23, 1.2, 1.06], [0.42, 7.37, 2.22], [7.9, 5.34, 4.65], [5.65, 6.95, 0.72], [6.67, 8.35, 8.6], [1.1, 5.5, 0.87], [9.39, 3.19, 5.3], [8.84, 2.52, 8.74], [2.91, 2.4, 8.13], [6.62, 5.42, 8.72], [9.07, 3.17, 1.63], [3.02, 4.58, 8.93], [2.75, 3.93, 1.89], [8.33, 4.7, 6.98], [2.3, 8.54, 1.18], [2.46, 7.6, 3.42], [4.93, 9.64, 4.87], [6.53, 1.37, 8.72], [0.09, 7.81, 8.2], [6.34, 1.07, 3.08], [4.34, 1.1, 9.57], [5.04, 3.38, 8.48], [4.34, 5.67, 7.25], [3.01, 4.96, 4.12], [8.31, 7.07, 0.38]]}}, "density": {"method": "The volume that VASP's r²SCAN gave after the learned potential's quench.", "known_error": "Against 31 measured amorphous metals it was 3% high on average, and its root-mean-square error in a change was 9%.", "g_per_cm3": 8.07}, "resistivity": {"method": "Calculated by the Kubo–Greenwood formula, in r²SCAN without spin, by our plane-wave PAW DFT code, at 500 eV on a shifted 3×3×3 mesh. The formula's delta function is broadened to a half-width of 0.1 eV at 1/e of its height. The conductivity is averaged over the axes. The structure is VASP's relaxed one, with no thermal motion, so the temperature enters only by the Fermi function. Spin–orbit coupling, localisation beyond the cell, and a real sample's impurities, voids and surfaces are left out.", "known_error": "It narrowly missed our bar on 93 measured amorphous metals with under 40% of Mn, Fe and Co. It was about 10% low on average, and the root-mean-square error of the logarithm was 26% (32% among films), against 53% for one constant. By a split made afterwards, the 71 that are based on transition metals give 21% against 28%, with 83% of clearly different pairs in the right order, where our bar is 85%. All ten that measure over 300 µΩ cm came out at 0.4 to 0.7 of that. Only one of the 93 held nitrogen, and none was a boride or phosphide of an early transition metal.", "cautions": ["Some of these results are doubtful; see the notes after them."], "at_300_k_microohm_cm": 111.0, "at_other_broadenings_microohm_cm": {"0.05 eV": 114.0, "0.2 eV": 116.0, "0.4 eV": 124.0}, "notes_on_the_results": {"cautions": ["In this cell, the program found no broadening at which the conductivity is level at 300 K.", "Among the checked alloys that were calculated at 100 to 200 µΩ cm, one constant did as well as this method (22%), so a small difference from another such alloy may not be real."]}}, "density_of_states": {"method": "Our sums over the same levels, in r²SCAN without spin, by our plane-wave PAW DFT code, each broadened by exp(−x²/s²) with s = 0.15 eV, and counting both spins.", "known_error": "It wasn't checked against measurements. A measured Sommerfeld coefficient is larger than the bare one, by the electrons' coupling to vibrations and spins.", "at_the_fermi_level_per_ev_and_atom": 0.56}, "run_times": ["r²SCAN ground state and Kubo–Greenwood sums in our DFT code (100 atoms): 123 s on 16 vCPUs (AMD EPYC)."]}